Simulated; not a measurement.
{"formula": "Mo2B3", "space_group": "Cmcm", "property": "optical response and colour of a metal", "method": {"name": "r²SCAN", "program": "dft", "known_error": "In our tests on 21 metals, its reflectance near 633 nm missed the measured one by 4 percentage points in the median, but by 19 to 28 in copper, TiN and AuAl₂, and in an earlier test by 38 in VN."}, "notes": ["The spectrum is that of independent particles, without local fields or spin–orbit coupling. The free electrons' damping isn't calculated, but taken as 0.1 eV. The transitions between bands are smeared by 0.1 eV, and their lifetimes, which would smooth peaks and dips, are left out.", "A reflectance is a flat surface's at normal incidence, and the colour is that of its mirror reflection in daylight. They and ε are means over polarisations. The film is free-standing and has that mean ε, and the sunlight is AM1.5G. The sphere is far smaller than the wavelength, and a value for a range is a mean over photon energy.", "The lowest plasmon is taken as the first energy at which ε₁ rises through zero with an ε₂ under 2, or under 5 if that zero is sharp."], "structure": {"cell": {"a": 3.193, "b": 19.1, "c": 3.067}, "sites": [["Mo", "4c", 0, 0.0704, 0.25], ["Mo", "4c", 0, 0.8, 0.25], ["B", "4c", 0, 0.3835, 0.25], ["B", "4c", 0, 0.4771, 0.25], ["B", "4c", 0, 0.6698, 0.25]], "relaxed_in": "r²SCAN", "starting_structure": "a guess, made by putting other elements into another crystal's structure, and relaxing or resizing it with learned potentials"}, "values": {"unscreened_plasma_energy_of_free_electrons_eV": 5.78, "least_unscreened_plasma_energy_over_polarisations_eV": 4.15, "polarisation_of_plasmon_and_onset": "along c", "lowest_plasmon_eV": null, "interband_onset_eV": null, "reflectance_percent": {"450 nm": 55, "550 nm": 64, "633 nm": 68, "650 nm": 69}, "permittivity_at_633_nm": {"ε1": -12, "ε2": 23}, "interband_ε2": {"0.5 eV": 122, "0.75 eV": 64, "1 eV": 52, "1.25 eV": 52, "1.5 eV": 37, "2 eV": 22, "3 eV": 13, "5 eV": 12}, "plasmonic_quality_−ε1/ε2_at_633_nm": 0.53, "colour_CIELAB": {"L*": 84, "a*": 0, "b*": 7, "C*": 7}, "sunlight_absorbed_by_an_opaque_piece_percent": 31, "daylight_through_a_10_nm_film_percent": 20, "width_of_hyperbolic_range_eV": 0.0, "absorption_of_a_small_sphere_in_water_um2_per_um3": {"400 to 700 nm": 15, "700 to 1350 nm": 3.0}, "mean_interband_ε2_from_800_to_2500_nm": 60}, "ground_state": {"method": "r²SCAN", "program": "dft", "energy_above_hull_meV_per_atom": 89, "magnetic_order": "none"}, "notes_on_the_results": {"notes": ["The free electrons' plasma energy is 5.78 eV (6.1 along a, 4.1 along b and 6.8 along c). The plasmon is given for light polarised along c, where the crystal conducts best. That polarisation's ε₁ first rises through zero at 3.15 eV, but with an ε₂ of 11 that is too damped to count as a plasmon. That polarisation has no plasmon up to 24 eV.", "Up to 8 eV, the mean ε₂ of the transitions between bands has a local peak of 12 at 6.2 eV. For light polarised along c, the ε₂ of the transitions between bands is already over 1 at 0.3 eV, the lowest energy that is looked at, so no onset is given.", "At 633 nm, depending on the polarisation, it reflects 63% along a, 70% along b and 71% along c, a contrast of 8 points.", "Between 0.5 and 5 eV, a small sphere of it in water absorbs with its most prominent peak at 3.88 eV, where its cross-section for each volume is 42 μm² per μm³ and ε is −0.60 + 7.9i for the polarisation that absorbs most. The sphere's plasmon needs ε₁ near −3.5 and a small ε₂.", "From 5.02 eV to 5.53 eV, ε₁ is negative for one polarisation and positive for another, and that is the widest of several such stretches. But to count as hyperbolic it has to be larger in size than ε₂ in both, and no such range is 0.05 eV wide. Within that stretch it comes nearest at 5.12 eV, where ε is −0.76 + 13i along a, 3.0 + 12i along b and 3.6 + 11i along c."]}, "run_times": {"this_property": ["r²SCAN single point with independent-particle optics (10 atoms, 630 k-points, 53 empty bands): 17 min on 4 vCPUs (AMD EPYC)."]}}